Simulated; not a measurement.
{"formula": "Ag3PSe4", "space_group": "I-42m", "property": "second-order optical susceptibility", "method": {"name": "r²SCAN perturbation theory to third order, for the electrons at low frequency with the ions held, on the structure from r²SCAN+rVV10", "program": "The DFT code, with our own scripts for the figures over directions", "known_error": "In our tests on CdTe, ZnGeP₂, GaAs and ZnO, whose gaps in r²SCAN are under 1.5 eV, the largest entries were 1.2, 1.2, 1.35 and 3.2 times those measured with infrared light (ZnO's by Zu et al., arXiv:2304.14532), and a smaller entry was far rougher."}, "notes": ["The response has local fields but no excitons, and keeps r²SCAN's own gap, which is about 0.7 eV on its k-mesh, though a mesh can miss the band edges.", "d is half of χ⁽²⁾, in Voigt's notation with x, y and z along a, b and c. Symmetry, and Kleinman's at low frequency, gives the entries that aren't listed, and all change sign in the inverted crystal.", "A powder's d is Kurtz and Perry's root mean square over orientations, which ignores phase matching. The largest d is a size, without its sign.", "The remaining notes are on the crystal's structure and ground state.", "r²SCAN+rVV10 puts Cu's and Ag's filled d levels too high, so such a compound's gap is typically 0.6 to 1.1 eV too narrow, and can close."], "caution": "Some of these results are doubtful; see the notes after them.", "structure": {"cell": {"a": 5.931, "c": 11.221}, "sites": [["Ag", "2a", 0, 0, 0], ["Ag", "4d", 0, 0.5, 0.25], ["P", "2b", 0, 0, 0.5], ["Se", "8i", 0.2183, 0.2183, 0.386]], "relaxed_in": "r²SCAN+rVV10", "starting_structure": "a calculated one from the Open Quantum Materials Database"}, "values": {"powder_d_pm_per_V": 61.4, "largest_d_with_pump_and_harmonic_polarised_alike_pm_per_V": 83.9, "light_polarised_for_that_d": "at θ = 55° from z and φ = 45° from x", "d_pm_per_V": {"d14": -72.6}, "refractive_indices_for_light_polarised": {"across c": 2.981, "along c": 2.985}, "miller_ratio_pm_per_V": 0.125}, "ground_state": {"method": "r²SCAN+rVV10", "program": "dft", "energy_above_hull_meV_per_atom": 41, "magnetic_order": "none"}, "notes_on_the_results": {"notes": ["Miller's ratio is the powder's d over the cube of the mean linear susceptibility. The run bounds its own numerical error at 0.05 pm/V in an entry of d.", "A vibration at Γ is imaginary, at 26i cm⁻¹, so in r²SCAN+rVV10 the crystal would distort, unless zero-point motion or heat holds it. The values are for the structure as it stands.", "The remaining notes are on the crystal's structure and ground state.", "Another structure of this formula, one from the Materials Project in space group Pmn2_1, lies 26 meV per atom below the crystal."]}, "run_times": {"this_property": ["r²SCAN DFPT Raman tensors and χ⁽²⁾ with their ground state (8 atoms, 4×4×4 k-mesh, 11×11×11 k-mesh for the density and further k-points of its own for the field's response): 14 min on 16 vCPUs (Intel Xeon)."]}}